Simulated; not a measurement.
{"formula": "La6PdAu", "space_group": "I4/mmm", "property": "optical response and colour of a metal", "method": {"name": "r²SCAN", "program": "dft", "known_error": "In our tests on 21 metals, its reflectance near 633 nm missed the measured one by 4 percentage points in the median, but by 19 to 28 in copper, TiN and AuAl₂, and in an earlier test by 38 in VN."}, "notes": ["The spectrum is that of independent particles, without local fields or spin–orbit coupling. The free electrons' damping isn't calculated, but taken as 0.1 eV. The transitions between bands are smeared by 0.1 eV, and their lifetimes, which would smooth peaks and dips, are left out.", "A reflectance is a flat surface's at normal incidence, and the colour is that of its mirror reflection in daylight. They and ε are means over polarisations. The film is free-standing and has that mean ε, and the sunlight is AM1.5G. The sphere is far smaller than the wavelength, and a value for a range is a mean over photon energy.", "r²SCAN misplaces the f levels of La, so the transitions from or to them are unreliable.", "The lowest plasmon is taken as the first energy at which ε₁ rises through zero with an ε₂ under 2, or under 5 if that zero is sharp. The strongest peak of energy loss can lie far higher. Over 8 eV ε₁ often grazes zero, so the plasmon can be many eV wide, and another zero could have counted. Its energy hasn't been tested against measurement."], "structure": {"cell": {"a": 5.344, "c": 16.977}, "sites": [["La", "4e", 0, 0, 0.227], ["La", "8g", 0, 0.5, 0.1047], ["Pd", "2a", 0, 0, 0], ["Au", "2b", 0, 0, 0.5]], "relaxed_in": "r²SCAN", "starting_structure": "a calculated one from the Alexandria database"}, "values": {"unscreened_plasma_energy_of_free_electrons_eV": 3.27, "least_unscreened_plasma_energy_over_polarisations_eV": 2.94, "polarisation_of_plasmon_and_onset": "across c", "lowest_plasmon_eV": 10.27, "interband_onset_eV": null, "reflectance_percent": {"450 nm": 65, "550 nm": 69, "633 nm": 73, "650 nm": 73}, "permittivity_at_633_nm": {"ε1": -17, "ε2": 21}, "interband_ε2": {"0.5 eV": 90, "0.75 eV": 68, "1 eV": 46, "1.25 eV": 45, "1.5 eV": 40, "2 eV": 20, "3 eV": 8.8, "5 eV": 5.2}, "plasmonic_quality_−ε1/ε2_at_633_nm": 0.78, "colour_CIELAB": {"L*": 87, "a*": 1, "b*": 4, "C*": 4}, "sunlight_absorbed_by_an_opaque_piece_percent": 31, "daylight_through_a_10_nm_film_percent": 23, "width_of_hyperbolic_range_eV": 0.0, "absorption_of_a_small_sphere_in_water_um2_per_um3": {"400 to 700 nm": 17, "700 to 1350 nm": 3.3}, "mean_interband_ε2_from_800_to_2500_nm": 55}, "ground_state": {"method": "r²SCAN", "program": "dft", "energy_above_hull_meV_per_atom": 82, "magnetic_order": "none"}, "notes_on_the_results": {"notes": ["The free electrons' plasma energy is 3.27 eV (3.4 across c and 2.9 along c). The plasmon is given for light polarised across c, where the crystal conducts best. With the transitions between bands, the lowest plasmon lies at 10.27 eV, where that polarisation's ε₁ rises through zero and ε₂, with the free electrons' part, is 0.66.", "For light polarised across c, the ε₂ of the transitions between bands is already over 1 at 0.3 eV, the lowest energy that is looked at, so no onset is given. A clear window, in which it stays under 1 just above the plasmon, is looked for only where the plasmon lies under 5 eV.", "At 633 nm, depending on the polarisation, it reflects 75% across c and 69% along c, a contrast of 6 points.", "The absorption of a small sphere of it in water has no strong, clear peak between 0.5 and 5 eV, but rises to 97 μm² per μm³ by 5 eV. The sphere's plasmon needs ε₁ near −3.5 and a small ε₂.", "From 1.41 eV to 1.57 eV, ε₁ is negative for one polarisation and positive for another. But to count as hyperbolic it has to be larger in size than ε₂ in both, and no such range is 0.05 eV wide. Within that stretch it comes nearest at 1.52 eV, where ε is −20 + 42i across c and 1.4 + 35i along c."]}, "run_times": {"this_property": ["r²SCAN single point with independent-particle optics (8 atoms, 243 k-points, 197 bands, k·p interpolation between the k-points): 2.4 min on 4 vCPUs (Intel Xeon)."]}}